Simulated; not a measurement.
{"formula": "CrCl2", "space_group": "Pnnm", "property": "orbital make-up of the electronic states", "method": {"name": "r²SCAN+U (U = 1 eV on Cr), with Löwdin's projections of the states", "program": "our DFT code", "known_error": "In our tests on eleven compounds of Cr to Ni, VASP's U, which acts on other orbitals than our DFT code's, gave the d states 1 to 9 points more of the valence edge, in one made the lowest empty state another band's, and moved the d states' centre up by up to 0.4 eV and the anion's p down by up to 0.6 in the five where those were compared, while another choice of orbitals often changes a share by 10 to 60% of itself."}, "notes": ["Our DFT code projects the states on free atoms' orbitals, made orthogonal by Löwdin's method, and our own script averages over energy, so counts and shares are approximate.", "A shell's centre is the mean energy of the middle 80% of its filled states, over all its element's atoms, and its marks are the means around their 10% and 90% points. Its count includes its share of the bonds, so a formally empty shell has one too.", "Energies are from the valence-band top, and states are counted down to −17 eV. A shell may have gaps between its marks, so its centre is a mean and needn't be a level. Weight in a distant band can pull a mark far out, and the centre too.", "The U lowers the filled states of the shell that it acts on and raises the empty ones, so these figures depend on its size.", "The shares of the highest filled and the lowest empty state are means over any states that are degenerate with them. Those within 0.3 eV can differ, since a flatter band nearby can outweigh that state.", "The rest of the states lies in shells that aren't named, such as most elements' outer s, or in no orbital, as between the atoms. Most metals' empty p shells aren't projected on, so their neighbours' counts and shares take in part of that weight.", "The remaining notes are on the crystal's structure and ground state.", "In our tests on five chlorides and bromides, the gap in r²SCAN with a U was up to 1.5 eV too narrow.", "r²SCAN+U can choose the wrong magnetic order, or give one to a crystal that really has none."], "caution": "The crystal's structure or ground state is in some doubt; see the notes after the results.", "structure": {"cell": {"a": 6.046, "b": 6.71, "c": 3.472}, "sites": [["Cr", "2a", 0, 0, 0], ["Cl", "4g", 0.2765, 0.3607, 0]], "relaxed_in": "r²SCAN+U (U = 1 eV on Cr)", "starting_structure": "a measured one from the Crystallography Open Database"}, "values": {"filled_shells": {"Cr 3d": {"electrons_per_atom": 4.6, "centre_eV": -1.66, "lower_mark_eV": -4.5, "upper_mark_eV": -0.2}, "Cl 3p": {"electrons_per_atom": 5.5, "centre_eV": -3.67, "lower_mark_eV": -5.1, "upper_mark_eV": -2.1}}, "shares_within_0.3_eV_of_the_valence_band_top_percent": {"Cr 3d": 77, "Cl 3p": 17, "the rest": 6}, "shares_within_0.3_eV_of_the_conduction_band_bottom_percent": {"Cr 3d": 70, "Cl 3p": 24, "the rest": 6}, "shares_of_the_highest_filled_state_percent": {"Cr 3d": 73, "Cl 3p": 20, "the rest": 7}, "shares_of_the_lowest_empty_state_percent": {"Cr 3d": 72, "Cl 3p": 20, "the rest": 8}}, "ground_state": {"method": "r²SCAN+U", "program": "our DFT code", "energy_above_hull_meV_per_atom": 0, "magnetic_order": "antiferromagnetic"}, "notes_on_the_results": {"notes": ["The remaining notes are on the crystal's structure and ground state.", "The lowest calculated mixture of competing phases rests on the fitted energy of Cr, with which that metal's compounds are usually off by 0.1 eV for each of its atoms, and seldom by over 0.3. Alloys and other metal-rich compounds of Cr are left out in r²SCAN+U, and one of them might lower the mixture.", "In its magnetic order, a distortion strains the crystal by up to 0.6%, which is averaged out in the structure that is given.", "The electrons with a U may settle in several states, and this is the lowest that a search found in this cell."]}, "run_times": {"this_property": ["Our DFT code, r²SCAN+U single point with density of states (12 atoms, 4×4×4 k-mesh, 9×9×9 k-mesh for the density of states, spin-polarised): 36 s on 16 vCPUs (AMD EPYC)."]}}